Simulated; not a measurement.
{"subject": "A step of wet etching: the Si–C bond of Si(OSiH₃)₂(OH)–CH₃, attacked in water by NH₂O⁻, with 3 further water molecules", "context": "The cluster is a free molecule that stands for one site of a low-k organosilicate, with no lattice to hold it. The etchant is met in alkalis with hydroxylamine. Clusters and etchants are crossed systematically, so this needn't be a workable etch, and one step's rate isn't a film's etch rate.", "cluster_smiles": "O[Si:1](O[SiH3])(O[SiH3])[CH3:2]", "etchant_smiles": "[O-:3]N", "numbered_atoms": "1 is the centre, 2 leaves it, and 3 or an atom like it attacks. Protons on N, O, S and halogens are free to move, so the names are of the starting forms.", "total_charge": -1, "method": {"search": "A learned potential (OrbMol-v2), with a correction for the solvent that we fitted to DFT, searched at random for the complexes, intermediates and saddles, with protons passing directly or by way of the other molecules. It kept only paths on which the named etchant breaks the named bond, though a water may bind the centre too, and which leave the cluster's other bonds whole. So an attack by another of the molecules, on another bond or on a capping group may be faster. Most of that search ran on a quicker network that we taught to copy the potential, which then refined the lowest. All structures are closed shells, so no path by way of radicals, or of the solid's own electrons and holes, was searched.", "structures_and_vibrations": "B3LYP-D4 in PySCF, in a C-PCM continuum of water with SMD's radii (but at least 2 Å for metals), then converged the lowest candidates, followed each saddle downhill to both its ends by relaxations in short steps, and gave the vibrations, by differences of its forces. Its basis is def2-SVP on H to F, and def2-TZVP on heavier atoms without the main groups' f functions, with diffuse functions on N, chalcogens and halogens. Every structure, vibration and energy here is from DFT or beyond. ", "energies": "Final energies are single points by PySCF, in the def2-TZVPD basis with density fitting, in SMD's continuum of water at 25 °C, with SMD18's radii for Br and I and at least 2 Å for each metal. Elements past Kr have def2's scalar-relativistic core potentials, and there is no other relativity, no spin–orbit coupling and no counterpoise correction. The second continuum is C-PCM, with 1.2 times the van der Waals radii (1.32 Å for H, and at least 2.4 Å for metals) and no surface tensions. The values in a vacuum are on the same structures. There most ions with two or more negative charges don't bind their last electrons, which only the basis holds in. CCSD(T) is a composite estimate of its basis limit in a vacuum, with ωB97M-V's solvation energy added: Hartree–Fock in quadruple zeta, MP2's correlation extrapolated from triple and quadruple zeta (both by PySCF), and Psi4's DLPNO-CCSD(T) less its local MP2 in triple zeta, with its normal cut-offs, but for a tight one on pairs and looser ones on triples. The bases are jun-cc-pV(n+d)Z for H, B to F and Al to Cl, cc-pwCVnZ for the d block, and aug-cc-pwCVnZ less its highest diffuse shell for the heavier p block, with core potentials from Cu on. The d block's outer cores and the heavier p block's d shells are correlated, and other cores are frozen. On 14 small reactions of ours, the local approximation was 0.014 eV (0.6% of their mean size) from canonical CCSD(T) on average, and at most 0.04 eV (3%), and bound every complex a little too weakly.", "charges_and_bond_orders": "Charges, Wiberg's bond orders (both in intrinsic atomic orbitals) and frontier levels are ωB97M-V's in SMD. Atoms are numbered by their lines in that point's own structure, and angles are in degrees.", "free_energies": "A free energy adds to each method's energy the zero-point and thermal terms of a rigid rotor and harmonic oscillator, with Grimme's free-rotor entropy for soft modes, at 1 mol/L. Each state is the lowest arrangement that was found for it, with no symmetry number or entropy of conformers, so values are for one bond. Changes of conformer and of hydrogen bonds, the moves of protons away from an intermediate's centre or within the reactants' and products' complexes, and a metal's uptake of water are all taken to be fast.", "barriers_and_rates": "The barrier is the largest rise in free energy along the path, from the separate reactants, their complex, or any intermediate that is reached before that rise's top. B3LYP-D4, with estimated thermal terms, judges which minima off the path are so reached. But where such a minimum seemed deep enough to raise the barrier, and its way in lay within about 30 kJ/mol of that top, ωB97M-V at 25 °C settles it for all methods. Every method's barrier is along the path that is lowest by ωB97M-V, which needn't be its own lowest. Rates are Eyring's, with no tunnelling or recrossing. The continuum is that of pure water at 25 °C at every temperature, which is a rough stand-in for a hot or concentrated bath, and its own entropy is counted in the energy. Bringing molecules together costs a gas's entropy here, so a barrier from the separate reactants probably grows too fast with temperature, by roughly 15 kJ/mol in 100 K, and these rates give no reliable activation energy."}, "known_errors": "These calculations missed their check against measurements, in every method. On 31 measured rates of molecules in water, ωB97M-V's barriers are 13 kJ/mol (17%) off on average, which is over a hundredfold in rate. It orders 49 of 53 clearly different pairs of molecules' rates rightly, but its differences are about as far off as the measured ones are large. Against 19 etch rates of Si, Ge and their compounds, each taken as one site's barrier, it's 27 kJ/mol (30%) off, and orders only 16 of 21 clear pairs rightly, so it doesn't predict selectivities. Its 22 activation energies are 30 kJ/mol (51%) too low on average. No molecule tested an oxidation, fluoride's attack on Si, or any bond of Si or Ge but Si–O, and nothing tested HfO₂, ZrO₂, a low-k film or any III–V compound but AlN. In our own tests, three new searches in place of the one, with an earlier and less thorough way of following them up, moved 102 barriers by 4 kJ/mol (6%) on average, 13 of them by over 10, and by at most 26. Converging and vibrating the structures again in a triple-zeta basis on every atom moved 21 smaller cases' barriers by 1.2 kJ/mol (1.4%) on average, and by at most 4. The forces leave out the grid's response. Adding it, on a finer grid, moved 34 structures' free energies by 0.3 kJ/mol on average (0.4% of a typical barrier), and by at most 3.", "separate_reactants": {"about": "The zero of every level is the cluster alone at 1 mol/L, and the etchant together with its waters at 1 mol/L, each in the continuum. The etchant's waters are arranged as in a further search, for forms with fewer hydrogen bonds, whose softer vibrations lower the free energy. ", "cluster": {"centre": "Si2", "centre's_charge": 1.85, "centre's_neighbours": [{"atoms": "Si2–C1", "group": "CH₃, which leaves", "length_ang": 1.836, "bond_order": 0.81, "charge": -0.94}, {"atoms": "Si2–O3", "group": "OH", "length_ang": 1.646, "bond_order": 0.76, "charge": -0.91, "hydrogen_bonds_accepted": 0, "angle_from_the_leaving_atom": 108}, {"atoms": "Si2–O4", "group": "O(Si)", "length_ang": 1.638, "bond_order": 0.72, "charge": -1.02, "hydrogen_bonds_accepted": 0, "angle_from_the_leaving_atom": 112}, {"atoms": "Si2–O6", "group": "O(Si)", "length_ang": 1.639, "bond_order": 0.72, "charge": -1.02, "hydrogen_bonds_accepted": 0, "angle_from_the_leaving_atom": 110}], "highest_filled_eV": -10.955, "lowest_empty_eV": 0.766, "imaginary_modes_counted_as_real_per_cm": ["15i"]}, "etchant_with_its_waters": {"molecules": "H₂NO⁻ + 3 H₂O", "highest_filled_eV": -8.154, "imaginary_modes_counted_as_real_per_cm": ["20i"]}}, "mechanism": "associative: the centre takes a new group, and the bond breaks afterwards", "lowest_path_found": [{"point": "the reactants' complex", "molecules": "Si₃CH₉O₃⁻ + H₃NO + 3 H₂O", "free_energy_at_25_C_kJ_per_mol": {"ωB97M-V": -10.9, "PBE0-D3(BJ)": -11.7, "r²SCAN-D4": -12.7, "LC-ωPBE-D3(BJ)": -8.3, "ωB97M-V in C-PCM": -12.0}, "energy_without_thermal_terms_by_ωB97M-V_kJ_per_mol": -88.2, "centre": "Si2", "centre's_charge": 1.78, "centre's_neighbours": [{"atoms": "Si2–C7", "group": "CH₃, which leaves", "length_ang": 1.853, "bond_order": 0.78, "charge": -0.94}, {"atoms": "Si2–O1", "group": "O", "length_ang": 1.592, "bond_order": 0.94, "charge": -1.02, "hydrogen_bonds_accepted": 3, "angle_from_the_leaving_atom": 115}, {"atoms": "Si2–O3", "group": "O(Si)", "length_ang": 1.678, "bond_order": 0.64, "charge": -1.01, "hydrogen_bonds_accepted": 1, "angle_from_the_leaving_atom": 109}, {"atoms": "Si2–O5", "group": "O(Si)", "length_ang": 1.66, "bond_order": 0.68, "charge": -1.02, "hydrogen_bonds_accepted": 0, "angle_from_the_leaving_atom": 107}], "imaginary_modes_counted_as_real_per_cm": ["16i"]}, {"point": "saddle 1", "what": "Between the two ends of its descents, Si2–O8 forms, Si2–O12 forms and H13 moves from O12 to O1.", "unstable_mode_per_cm": "171i", "that_mode_mostly_changes": ["Si2–O12"], "free_energy_at_25_C_kJ_per_mol": {"ωB97M-V": 115.2, "PBE0-D3(BJ)": 123.2, "r²SCAN-D4": 112.7, "LC-ωPBE-D3(BJ)": 123.6, "ωB97M-V in C-PCM": 118.9}, "energy_without_thermal_terms_by_ωB97M-V_kJ_per_mol": 24.1, "centre": "Si2", "centre's_charge": 1.71, "centre's_neighbours": [{"atoms": "Si2–C7", "group": "CH₃, which leaves", "length_ang": 1.891, "bond_order": 0.76, "charge": -0.88}, {"atoms": "Si2–O1", "group": "OH", "length_ang": 1.73, "bond_order": 0.63, "charge": -0.92, "hydrogen_bonds_accepted": 0, "angle_from_the_leaving_atom": 154}, {"atoms": "Si2–O3", "group": "O(Si)", "length_ang": 1.754, "bond_order": 0.56, "charge": -1.03, "hydrogen_bonds_accepted": 0, "angle_from_the_leaving_atom": 93}, {"atoms": "Si2–O5", "group": "O(Si)", "length_ang": 1.712, "bond_order": 0.61, "charge": -1.03, "hydrogen_bonds_accepted": 0, "angle_from_the_leaving_atom": 106}, {"atoms": "Si2–O8", "group": "O(N)", "length_ang": 1.974, "bond_order": 0.38, "charge": -0.6, "hydrogen_bonds_accepted": 1, "angle_from_the_leaving_atom": 85}, {"atoms": "Si2–O12", "group": "OH", "length_ang": 2.479, "bond_order": 0.18, "charge": -0.97, "hydrogen_bonds_accepted": 1, "angle_from_the_leaving_atom": 84}]}, {"point": "intermediate 1", "what": "an adduct", "molecules": "Si₃CH₁₄NO₅⁻ + 2 H₂O", "free_energy_at_25_C_kJ_per_mol": {"ωB97M-V": 71.1, "PBE0-D3(BJ)": 84.2, "r²SCAN-D4": 72.0, "LC-ωPBE-D3(BJ)": 80.8, "ωB97M-V in C-PCM": 70.5}, "energy_without_thermal_terms_by_ωB97M-V_kJ_per_mol": -26.3, "centre": "Si2", "centre's_charge": 1.69, "centre's_neighbours": [{"atoms": "Si2–C7", "group": "CH₃, which leaves", "length_ang": 1.928, "bond_order": 0.7, "charge": -0.89}, {"atoms": "Si2–O1", "group": "OH", "length_ang": 1.828, "bond_order": 0.51, "charge": -0.87, "hydrogen_bonds_accepted": 1, "angle_from_the_leaving_atom": 173}, {"atoms": "Si2–O3", "group": "O(Si)", "length_ang": 1.811, "bond_order": 0.5, "charge": -1.02, "hydrogen_bonds_accepted": 0, "angle_from_the_leaving_atom": 92}, {"atoms": "Si2–O5", "group": "O(Si)", "length_ang": 1.776, "bond_order": 0.53, "charge": -1.04, "hydrogen_bonds_accepted": 0, "angle_from_the_leaving_atom": 95}, {"atoms": "Si2–O8", "group": "O(N)", "length_ang": 1.948, "bond_order": 0.4, "charge": -0.63, "hydrogen_bonds_accepted": 0, "angle_from_the_leaving_atom": 86}, {"atoms": "Si2–O12", "group": "OH", "length_ang": 1.808, "bond_order": 0.52, "charge": -0.89, "hydrogen_bonds_accepted": 1, "angle_from_the_leaving_atom": 94}]}, {"point": "saddle 2", "what": "Between the two ends of its descents, Si2–C7 breaks and H24 moves from N9 to C7.", "unstable_mode_per_cm": "1138i", "that_mode_mostly_changes": ["C7–H24", "N9–H24"], "free_energy_at_25_C_kJ_per_mol": {"ωB97M-V": 135.7, "PBE0-D3(BJ)": 140.1, "r²SCAN-D4": 124.6, "LC-ωPBE-D3(BJ)": 143.5, "ωB97M-V in C-PCM": 135.6}, "energy_without_thermal_terms_by_ωB97M-V_kJ_per_mol": 49.8, "centre": "Si2", "centre's_charge": 1.75, "centre's_neighbours": [{"atoms": "Si2–C7", "group": "CH₃, which leaves", "length_ang": 2.355, "bond_order": 0.34, "charge": -0.92}, {"atoms": "Si2–O1", "group": "OH", "length_ang": 1.754, "bond_order": 0.57, "charge": -0.9, "hydrogen_bonds_accepted": 1, "angle_from_the_leaving_atom": 88}, {"atoms": "Si2–O3", "group": "O(Si)", "length_ang": 1.75, "bond_order": 0.56, "charge": -1.03, "hydrogen_bonds_accepted": 0, "angle_from_the_leaving_atom": 89}, {"atoms": "Si2–O5", "group": "O(Si)", "length_ang": 1.759, "bond_order": 0.55, "charge": -1.01, "hydrogen_bonds_accepted": 0, "angle_from_the_leaving_atom": 85}, {"atoms": "Si2–O8", "group": "O(N)", "length_ang": 1.848, "bond_order": 0.49, "charge": -0.62, "hydrogen_bonds_accepted": 0, "angle_from_the_leaving_atom": 89}, {"atoms": "Si2–O10", "group": "OH", "length_ang": 1.759, "bond_order": 0.56, "charge": -0.89, "hydrogen_bonds_accepted": 1, "angle_from_the_leaving_atom": 176}], "other_changing_bonds": [{"atoms": "C7–H24", "length_ang": 1.448, "bond_order": 0.34}, {"atoms": "N9–H24", "length_ang": 1.213, "bond_order": 0.51}]}, {"point": "the products' complex", "molecules": "Si₃H₈NO₄⁻ + CH₄ + 3 H₂O", "free_energy_at_25_C_kJ_per_mol": {"ωB97M-V": -86.8, "PBE0-D3(BJ)": -78.0, "r²SCAN-D4": -88.1, "LC-ωPBE-D3(BJ)": -80.1, "ωB97M-V in C-PCM": -86.2}, "energy_without_thermal_terms_by_ωB97M-V_kJ_per_mol": -157.6, "centre": "Si2", "centre's_charge": 1.87, "centre's_neighbours": [{"atoms": "Si2–C7", "group": "CH₄, which leaves", "length_ang": 3.951, "bond_order": 0, "charge": -0.66}, {"atoms": "Si2–O1", "group": "O", "length_ang": 1.576, "bond_order": 1.0, "charge": -1.08, "hydrogen_bonds_accepted": 2}, {"atoms": "Si2–O3", "group": "O(Si)", "length_ang": 1.642, "bond_order": 0.68, "charge": -1.02, "hydrogen_bonds_accepted": 0}, {"atoms": "Si2–O5", "group": "O(Si)", "length_ang": 1.64, "bond_order": 0.69, "charge": -1.01, "hydrogen_bonds_accepted": 0}, {"atoms": "Si2–O8", "group": "O(N)", "length_ang": 1.682, "bond_order": 0.64, "charge": -0.67, "hydrogen_bonds_accepted": 0}]}], "barrier": {"at_25_C_kJ_per_mol": {"ωB97M-V": 146.6, "PBE0-D3(BJ)": 151.8, "r²SCAN-D4": 137.3, "LC-ωPBE-D3(BJ)": 151.8, "ωB97M-V in C-PCM": 147.6}, "range_over_the_methods_kJ_per_mol": 14.5, "that_range_as_percent_of_ωB97M-V's_barrier": 10, "by_ωB97M-V_it_runs": "from the reactants' complex to saddle 2", "its_parts_by_ωB97M-V_kJ_per_mol": {"energy_in_a_vacuum": 134.1, "the_continuum": 3.9, "zero_point_energy": -5.4, "thermal_enthalpy": -7.6, "minus_T_times_entropy": 21.6}, "the_same_rise_by_the_structures'_B3LYP-D4_kJ_per_mol": 186.5}, "rates": [{"celsius": 25, "barrier_by_ωB97M-V_kJ_per_mol": 146.6, "log10_of_the_rate_per_second_with_1_mol_per_L_of_etchant": {"ωB97M-V": -12.9, "PBE0-D3(BJ)": -13.8, "r²SCAN-D4": -11.3, "LC-ωPBE-D3(BJ)": -13.8, "ωB97M-V in C-PCM": -13.1}, "log10_of_the_dilute_rate_constant_from_the_separate_reactants_by_ωB97M-V_L_per_mol_s": -11.0}, {"celsius": 80, "barrier_by_ωB97M-V_kJ_per_mol": 149.5, "log10_of_the_rate_per_second_with_1_mol_per_L_of_etchant": {"ωB97M-V": -9.2, "PBE0-D3(BJ)": -10.0, "r²SCAN-D4": -7.8, "LC-ωPBE-D3(BJ)": -10.4, "ωB97M-V in C-PCM": -9.3}}], "another_path": {"mechanism": "associative: the centre takes a new group, and the bond breaks afterwards", "points": ["the reactants' complex", {"point": "saddle 3", "what": "Between the two ends of its descents, Si2–O8 forms and H13 moves from N9 to O1.", "unstable_mode_per_cm": "90i", "that_mode_mostly_changes": ["Si2–O8"], "free_energy_at_25_C_kJ_per_mol": {"ωB97M-V": 30.4, "PBE0-D3(BJ)": 37.6, "r²SCAN-D4": 29.0, "LC-ωPBE-D3(BJ)": 38.8, "ωB97M-V in C-PCM": 32.7}, "energy_without_thermal_terms_by_ωB97M-V_kJ_per_mol": -57.0, "centre": "Si2", "centre's_charge": 1.77, "centre's_neighbours": [{"atoms": "Si2–C7", "group": "CH₃, which leaves", "length_ang": 1.862, "bond_order": 0.78, "charge": -0.92}, {"atoms": "Si2–O1", "group": "OH", "length_ang": 1.662, "bond_order": 0.75, "charge": -0.91, "hydrogen_bonds_accepted": 1, "angle_from_the_leaving_atom": 124}, {"atoms": "Si2–O3", "group": "O(Si)", "length_ang": 1.665, "bond_order": 0.68, "charge": -1.01, "hydrogen_bonds_accepted": 0, "angle_from_the_leaving_atom": 115}, {"atoms": "Si2–O5", "group": "O(Si)", "length_ang": 1.707, "bond_order": 0.61, "charge": -1.04, "hydrogen_bonds_accepted": 0, "angle_from_the_leaving_atom": 99}, {"atoms": "Si2–O8", "group": "O(N)", "length_ang": 2.264, "bond_order": 0.24, "charge": -0.62, "hydrogen_bonds_accepted": 2, "angle_from_the_leaving_atom": 83}]}, {"point": "intermediate 2", "what": "an adduct", "molecules": "Si₃CH₁₂NO₄⁻ + 3 H₂O", "free_energy_at_25_C_kJ_per_mol": {"ωB97M-V": 17.7, "PBE0-D3(BJ)": 24.8, "r²SCAN-D4": 19.2, "LC-ωPBE-D3(BJ)": 25.6, "ωB97M-V in C-PCM": 13.8}, "energy_without_thermal_terms_by_ωB97M-V_kJ_per_mol": -70.2, "centre": "Si2", "centre's_charge": 1.75, "centre's_neighbours": [{"atoms": "Si2–C7", "group": "CH₃, which leaves", "length_ang": 1.88, "bond_order": 0.76, "charge": -0.92}, {"atoms": "Si2–O1", "group": "OH", "length_ang": 1.704, "bond_order": 0.67, "charge": -0.88, "hydrogen_bonds_accepted": 1, "angle_from_the_leaving_atom": 122}, {"atoms": "Si2–O3", "group": "O(Si)", "length_ang": 1.693, "bond_order": 0.66, "charge": -1.02, "hydrogen_bonds_accepted": 0, "angle_from_the_leaving_atom": 121}, {"atoms": "Si2–O5", "group": "O(Si)", "length_ang": 1.797, "bond_order": 0.51, "charge": -1.03, "hydrogen_bonds_accepted": 0, "angle_from_the_leaving_atom": 94}, {"atoms": "Si2–O8", "group": "O(N)", "length_ang": 1.818, "bond_order": 0.5, "charge": -0.63, "hydrogen_bonds_accepted": 1, "angle_from_the_leaving_atom": 89}]}, {"point": "saddle 4", "what": "Between the two ends of its descents, Si2–C7 breaks and H13 moves from O1 to C7.", "unstable_mode_per_cm": "734i", "that_mode_mostly_changes": ["C7–H13", "O1–H13"], "free_energy_at_25_C_kJ_per_mol": {"ωB97M-V": 139.5, "PBE0-D3(BJ)": 144.6, "r²SCAN-D4": 137.4, "LC-ωPBE-D3(BJ)": 152.5, "ωB97M-V in C-PCM": 136.9}, "energy_without_thermal_terms_by_ωB97M-V_kJ_per_mol": 70.5, "centre": "Si2", "centre's_charge": 1.86, "centre's_neighbours": [{"atoms": "Si2–C7", "group": "CH₃, which leaves", "length_ang": 2.575, "bond_order": 0.22, "charge": -1.02}, {"atoms": "Si2–O1", "group": "OH", "length_ang": 1.659, "bond_order": 0.72, "charge": -0.92, "hydrogen_bonds_accepted": 2, "angle_from_the_leaving_atom": 74}, {"atoms": "Si2–O3", "group": "O(Si)", "length_ang": 1.638, "bond_order": 0.71, "charge": -1.0, "hydrogen_bonds_accepted": 0, "angle_from_the_leaving_atom": 85}, {"atoms": "Si2–O5", "group": "O(Si)", "length_ang": 1.641, "bond_order": 0.7, "charge": -1.01, "hydrogen_bonds_accepted": 0, "angle_from_the_leaving_atom": 88}, {"atoms": "Si2–O8", "group": "O(N)", "length_ang": 1.708, "bond_order": 0.62, "charge": -0.67, "hydrogen_bonds_accepted": 0, "angle_from_the_leaving_atom": 171}], "other_changing_bonds": [{"atoms": "O1–H13", "length_ang": 1.064, "bond_order": 0.58}, {"atoms": "C7–H13", "length_ang": 1.665, "bond_order": 0.22}]}, "the products' complex"], "barrier_at_25_C_kJ_per_mol": {"ωB97M-V": 150.4, "PBE0-D3(BJ)": 156.3, "r²SCAN-D4": 150.1, "LC-ωPBE-D3(BJ)": 160.8, "ωB97M-V in C-PCM": 148.9}}, "a_third_path": {"mechanism": "associative: the centre takes a new group, and the bond breaks afterwards", "points": ["the reactants' complex", {"point": "saddle 5", "what": "Between the two ends of its descents, Si2–O8 forms.", "unstable_mode_per_cm": "67i", "that_mode_mostly_changes": ["Si2–O8"], "free_energy_at_25_C_kJ_per_mol": {"ωB97M-V": 54.0, "PBE0-D3(BJ)": 58.2, "r²SCAN-D4": 52.9, "LC-ωPBE-D3(BJ)": 58.5, "ωB97M-V in C-PCM": 60.2}, "energy_without_thermal_terms_by_ωB97M-V_kJ_per_mol": -27.5, "centre": "Si2", "centre's_charge": 1.72, "centre's_neighbours": [{"atoms": "Si2–C7", "group": "CH₃, which leaves", "length_ang": 1.873, "bond_order": 0.77, "charge": -0.91}, {"atoms": "Si2–O1", "group": "O", "length_ang": 1.618, "bond_order": 0.89, "charge": -1.04, "hydrogen_bonds_accepted": 3, "angle_from_the_leaving_atom": 126}, {"atoms": "Si2–O3", "group": "O(Si)", "length_ang": 1.762, "bond_order": 0.54, "charge": -1.03, "hydrogen_bonds_accepted": 0, "angle_from_the_leaving_atom": 96}, {"atoms": "Si2–O5", "group": "O(Si)", "length_ang": 1.704, "bond_order": 0.62, "charge": -0.99, "hydrogen_bonds_accepted": 1, "angle_from_the_leaving_atom": 115}, {"atoms": "Si2–O8", "group": "O(N)", "length_ang": 2.174, "bond_order": 0.28, "charge": -0.71, "hydrogen_bonds_accepted": 0, "angle_from_the_leaving_atom": 82}]}, {"point": "intermediate 3", "what": "an adduct", "molecules": "Si₃CH₁₂NO₄⁻ + 3 H₂O", "free_energy_at_25_C_kJ_per_mol": {"ωB97M-V": 52.9, "PBE0-D3(BJ)": 56.5, "r²SCAN-D4": 51.2, "LC-ωPBE-D3(BJ)": 56.8, "ωB97M-V in C-PCM": 57.9}, "energy_without_thermal_terms_by_ωB97M-V_kJ_per_mol": -30.9, "centre": "Si2", "centre's_charge": 1.72, "centre's_neighbours": [{"atoms": "Si2–C7", "group": "CH₃, which leaves", "length_ang": 1.877, "bond_order": 0.76, "charge": -0.91}, {"atoms": "Si2–O1", "group": "O", "length_ang": 1.625, "bond_order": 0.87, "charge": -1.04, "hydrogen_bonds_accepted": 3, "angle_from_the_leaving_atom": 127}, {"atoms": "Si2–O3", "group": "O(Si)", "length_ang": 1.786, "bond_order": 0.51, "charge": -1.03, "hydrogen_bonds_accepted": 0, "angle_from_the_leaving_atom": 93}, {"atoms": "Si2–O5", "group": "O(Si)", "length_ang": 1.711, "bond_order": 0.62, "charge": -0.99, "hydrogen_bonds_accepted": 1, "angle_from_the_leaving_atom": 116}, {"atoms": "Si2–O8", "group": "O(N)", "length_ang": 2.048, "bond_order": 0.35, "charge": -0.69, "hydrogen_bonds_accepted": 0, "angle_from_the_leaving_atom": 85}]}, {"point": "saddle 6", "what": "Between the two ends of its descents, Si2–C7 breaks and H23 moves from N9 to C7.", "unstable_mode_per_cm": "966i", "that_mode_mostly_changes": ["C7–H23", "N9–H23"], "free_energy_at_25_C_kJ_per_mol": {"ωB97M-V": 146.6, "PBE0-D3(BJ)": 140.4, "r²SCAN-D4": 130.2, "LC-ωPBE-D3(BJ)": 152.8, "ωB97M-V in C-PCM": 146.3}, "energy_without_thermal_terms_by_ωB97M-V_kJ_per_mol": 74.8, "centre": "Si2", "centre's_charge": 1.76, "centre's_neighbours": [{"atoms": "Si2–C7", "group": "CH₃, which leaves", "length_ang": 2.402, "bond_order": 0.33, "charge": -0.93}, {"atoms": "Si2–O1", "group": "O", "length_ang": 1.602, "bond_order": 0.91, "charge": -1.06, "hydrogen_bonds_accepted": 2, "angle_from_the_leaving_atom": 88}, {"atoms": "Si2–O3", "group": "O(Si)", "length_ang": 1.68, "bond_order": 0.65, "charge": -1.02, "hydrogen_bonds_accepted": 0, "angle_from_the_leaving_atom": 82}, {"atoms": "Si2–O5", "group": "O(Si)", "length_ang": 1.741, "bond_order": 0.56, "charge": -1.03, "hydrogen_bonds_accepted": 0, "angle_from_the_leaving_atom": 171}, {"atoms": "Si2–O8", "group": "O(N)", "length_ang": 1.749, "bond_order": 0.61, "charge": -0.62, "hydrogen_bonds_accepted": 0, "angle_from_the_leaving_atom": 90}], "other_changing_bonds": [{"atoms": "C7–H23", "length_ang": 1.497, "bond_order": 0.31}, {"atoms": "N9–H23", "length_ang": 1.18, "bond_order": 0.54}]}, "the products' complex"], "barrier_at_25_C_kJ_per_mol": {"ωB97M-V": 157.6, "PBE0-D3(BJ)": 152.1, "r²SCAN-D4": 142.9, "LC-ωPBE-D3(BJ)": 161.1, "ωB97M-V in C-PCM": 158.4}}, "net_reaction": {"about": "That bond's reaction with the neutral reagent, between separate molecules in the continuum with no explicit water, each at 1 mol/L but for water, which is pure. Against eight measured equilibria, ωB97M-V's net reactions are 28 kJ/mol (109%) too favourable for the four in which HF replaces a borate's OH, and 6 (47%) off on average for the rest.", "smiles": "C[Si](O)(O[SiH3])O[SiH3] + NO >> C + NO[Si](O)(O[SiH3])O[SiH3]", "free_energy_at_25_C_kJ_per_mol": {"ωB97M-V": -84.2, "PBE0-D3(BJ)": -76.0, "r²SCAN-D4": -88.2, "LC-ωPBE-D3(BJ)": -77.2, "CCSD(T)": -86.4, "ωB97M-V in C-PCM": -89.1}, "energy_without_thermal_terms_by_ωB97M-V_kJ_per_mol": -91.5}, "starts_in_the_search": 8101, "doubts": ["Some of these results are doubtful; see the notes after them."], "series": ["Si–CH₃, with OH or OSiH₃ on the centre, in which what changes is the number of OSiH₃ groups on the centre", "Si(OSiH₃)₂(OH)–CH₃ with each etchant"], "structures_ang": {"the separate cluster": ["C -2.370 0.268 -0.592", "Si -0.568 0.614 -0.525", "O -0.275 1.961 -1.425", "O 0.326 -0.616 -1.134", "Si 1.053 -2.071 -0.889", "O -0.092 0.852 1.025", "Si 1.154 0.907 2.098", "H -2.609 -0.626 0.006", "H -2.947 1.116 -0.190", "H -2.694 0.088 -1.629", "H 0.640 2.259 -1.546", "H 2.512 -1.926 -1.109", "H 0.805 -2.539 0.496", "H 0.502 -3.053 -1.853", "H 1.724 2.275 2.136", "H 0.633 0.546 3.437", "H 2.209 -0.055 1.694"], "the reactants' complex": ["O 1.012 0.558 -0.771", "Si -0.358 -0.217 -1.005", "O -0.407 -1.581 -0.030", "Si -1.283 -2.970 0.107", "O -1.662 0.685 -0.511", "Si -2.627 1.048 0.762", "C -0.676 -0.732 -2.757", "O 1.059 2.556 0.894", "N 0.834 2.017 2.195", "O 3.017 -0.659 0.532", "O 0.814 -0.769 2.480", "O 2.324 1.546 -2.858", "H 1.030 1.765 0.266", "H -2.732 -2.690 -0.055", "H -0.862 -3.949 -0.925", "H -1.033 -3.532 1.455", "H -2.172 2.300 1.416", "H -2.612 -0.049 1.763", "H -4.013 1.240 0.270", "H -0.729 0.150 -3.415", "H -1.627 -1.281 -2.848", "H 0.134 -1.382 -3.125", "H -0.025 2.456 2.543", "H 1.589 2.379 2.784", "H 2.538 -0.844 1.361", "H 2.309 -0.219 -0.014", "H 0.796 0.222 2.370", "H 0.371 -1.104 1.678", "H 3.155 1.881 -2.492", "H 1.832 1.173 -2.069"], "saddle 1": ["O 1.652 -0.151 0.302", "Si 0.091 0.410 -0.191", "O 0.509 0.455 -1.894", "Si 1.885 0.157 -2.707", "O 0.345 2.075 0.114", "Si 0.505 3.367 -0.864", "C -1.759 0.224 -0.534", "O -0.432 0.208 1.702", "N 0.605 0.473 2.589", "O -2.115 -1.695 2.760", "O -1.809 -3.420 0.631", "O 0.093 -2.064 -0.337", "H 1.546 -1.121 0.184", "H 3.044 0.969 -2.249", "H 1.655 0.486 -4.141", "H 2.289 -1.275 -2.638", "H -0.629 3.495 -1.818", "H 1.765 3.345 -1.653", "H 0.527 4.586 -0.012", "H -2.181 1.225 -0.728", "H -2.324 -0.218 0.298", "H -1.933 -0.387 -1.431", "H 1.490 0.237 2.082", "H 0.620 1.466 2.865", "H -1.012 -2.879 0.211", "H -2.061 -2.388 2.058", "H -1.441 -4.287 0.856", "H -1.541 -0.979 2.400", "H 0.515 -0.104 3.437", "H 0.102 -2.211 -1.293"], "intermediate 1": ["O -1.329 0.441 0.119", "Si 0.174 -0.529 -0.260", "O 0.016 -1.227 1.404", "Si 0.695 -0.754 2.794", "O -0.787 -1.850 -0.954", "Si -1.441 -3.153 -0.250", "C 1.877 -1.387 -0.541", "O 1.209 0.951 0.471", "N 0.525 2.139 0.722", "O -2.383 2.477 -1.327", "O 0.437 2.926 -1.981", "O 0.192 0.331 -1.851", "H -1.796 0.039 0.864", "H 0.252 -1.685 3.873", "H 2.185 -0.789 2.793", "H 0.287 0.614 3.231", "H -0.447 -4.059 0.393", "H -2.123 -3.956 -1.307", "H -2.479 -2.834 0.772", "H 1.807 -2.455 -0.274", "H 2.200 -1.337 -1.595", "H 2.689 -0.960 0.069", "H 0.849 2.564 1.600", "H 0.651 2.797 -0.072", "H 0.407 1.914 -2.001", "H -1.557 2.846 -1.690", "H 1.080 3.195 -2.652", "H -2.066 1.695 -0.804", "H -0.489 1.892 0.776", "H -0.633 0.155 -2.324"], "saddle 2": ["O -0.074 -1.850 -0.412", "Si 0.342 -0.237 0.137", "O 1.740 -0.870 0.979", "Si 2.901 -0.104 1.821", "O 0.604 1.351 0.846", "Si -0.308 2.694 0.740", "C -0.943 -0.669 2.063", "O -1.194 0.364 -0.696", "N -2.340 -0.170 -0.121", "O 1.204 0.170 -1.341", "O 0.020 0.053 -3.725", "O -1.334 -2.244 -2.771", "H 0.563 -2.501 -0.092", "H 2.414 0.499 3.092", "H 3.931 -1.116 2.188", "H 3.594 0.961 1.044", "H -1.714 2.506 1.191", "H -0.342 3.273 -0.631", "H 0.300 3.721 1.632", "H -1.382 0.171 2.630", "H -1.514 -1.586 2.308", "H 0.056 -0.839 2.480", "H -2.721 -0.925 -0.705", "H -1.808 -0.519 0.911", "H 1.692 0.998 -1.243", "H -3.047 0.563 0.004", "H 0.727 -0.156 -4.353", "H 0.475 0.117 -2.834", "H -0.892 -2.168 -1.886", "H -0.949 -1.484 -3.257"], "the products' complex": ["O -0.219 -0.104 -1.731", "Si -0.581 0.805 -0.495", "O -0.531 -0.026 0.920", "Si -1.154 -0.319 2.403", "O 0.378 2.126 -0.332", "Si 1.612 2.823 0.493", "C 2.717 -1.010 0.705", "O -2.094 1.535 -0.582", "N -3.190 0.613 -0.724", "O -0.333 -2.682 -1.295", "O -2.937 -2.218 -0.299", "O 2.046 0.387 -3.016", "H 3.755 -1.370 0.764", "H -1.072 -1.772 2.683", "H -0.371 0.414 3.429", "H -2.571 0.118 2.478", "H 1.638 2.346 1.897", "H 1.414 4.292 0.474", "H 2.906 2.498 -0.156", "H 2.030 -1.866 0.644", "H 2.595 -0.385 -0.190", "H 2.480 -0.417 1.599", "H -3.896 0.955 -0.065", "H -3.572 0.792 -1.658", "H -0.242 -1.690 -1.464", "H 0.303 -2.873 -0.590", "H -2.037 -2.461 -0.611", "H -2.986 -1.241 -0.440", "H 1.197 0.209 -2.511", "H 2.715 0.520 -2.330"], "saddle 3": ["O 0.445 -0.097 -1.911", "Si 0.692 0.668 -0.457", "O -0.377 1.892 -0.092", "Si -1.756 1.992 0.795", "O 1.979 1.646 -1.007", "Si 2.373 3.217 -0.830", "C 1.525 -0.121 1.010", "O -1.021 -0.689 0.135", "N -1.810 -1.006 -1.012", "O 0.154 -3.068 0.467", "O -2.403 -1.404 2.277", "O 1.678 -2.663 -1.862", "H -0.455 -0.547 -1.903", "H -2.927 1.371 0.130", "H -2.046 3.445 0.924", "H -1.589 1.444 2.161", "H 2.333 3.645 0.595", "H 3.756 3.413 -1.335", "H 1.468 4.113 -1.601", "H 0.817 -0.510 1.753", "H 2.165 -0.954 0.678", "H 2.178 0.620 1.497", "H -2.113 -1.981 -0.923", "H -2.664 -0.438 -0.971", "H -0.267 -2.160 0.397", "H -0.572 -3.693 0.327", "H -1.865 -1.105 1.483", "H -2.253 -2.359 2.325", "H 1.190 -2.926 -1.049", "H 1.366 -1.744 -2.003"], "intermediate 2": ["O -0.843 0.241 1.339", "Si -0.506 -0.058 -0.304", "O -0.538 1.288 -1.330", "Si -1.800 2.004 -2.097", "O -2.259 -0.322 -0.597", "Si -3.318 -1.396 -1.180", "C -0.019 -1.759 -0.938", "O 1.243 0.284 0.058", "N 1.587 1.554 0.606", "O 2.907 -1.308 1.415", "O 0.759 -0.984 3.255", "O 4.136 1.299 1.584", "H -1.791 0.182 1.525", "H -2.452 1.123 -3.099", "H -2.830 2.522 -1.161", "H -1.232 3.168 -2.828", "H -4.671 -0.776 -1.237", "H -2.977 -1.855 -2.556", "H -3.416 -2.614 -0.324", "H 1.060 -1.963 -0.895", "H -0.346 -1.872 -1.985", "H -0.538 -2.539 -0.356", "H 0.937 1.731 1.381", "H 1.357 2.252 -0.109", "H 3.561 -0.610 1.616", "H 2.262 -0.817 0.833", "H 0.164 -0.543 2.606", "H 1.570 -1.162 2.732", "H 3.226 1.470 1.184", "H 4.764 1.460 0.864"], "saddle 4": ["O 0.908 0.085 -1.070", "Si -0.029 0.701 0.152", "O 0.370 2.087 0.929", "Si 1.045 2.733 2.275", "O -0.913 -0.363 1.036", "Si -0.783 -1.735 1.928", "C 2.079 -0.264 1.274", "O -1.263 1.449 -0.762", "N -1.956 0.611 -1.693", "O 0.800 1.071 -3.625", "O -2.511 -2.081 -1.419", "O 0.200 -2.492 -2.003", "H 1.607 -0.200 -0.321", "H 0.468 4.088 2.452", "H 0.734 1.918 3.474", "H 2.514 2.857 2.128", "H -2.143 -2.328 1.997", "H -0.328 -1.429 3.305", "H 0.133 -2.719 1.309", "H 2.455 -1.303 1.200", "H 1.668 -0.170 2.296", "H 2.965 0.399 1.239", "H -2.860 1.072 -1.821", "H -1.464 0.720 -2.589", "H 0.891 0.735 -2.701", "H 0.879 2.032 -3.543", "H -2.879 -2.285 -0.546", "H -2.317 -1.097 -1.407", "H -0.757 -2.494 -1.784", "H 0.488 -1.600 -1.712"], "saddle 5": ["O -0.338 -1.167 0.017", "Si 0.397 0.108 -0.657", "O 1.947 -0.003 0.173", "Si 2.469 -1.053 1.301", "O 0.039 1.625 0.030", "Si 1.032 2.559 0.961", "C 1.111 0.174 -2.387", "O -1.465 0.401 -1.739", "N -2.489 -0.261 -1.072", "O -2.640 2.083 0.613", "O -0.202 -3.488 -1.196", "O -1.351 -0.824 2.425", "H -3.134 -0.725 -1.724", "H 2.518 -2.455 0.803", "H 1.650 -1.044 2.544", "H 3.854 -0.667 1.687", "H 2.282 2.930 0.256", "H 1.364 1.935 2.265", "H 0.270 3.805 1.238", "H 0.538 0.831 -3.057", "H 2.160 0.508 -2.375", "H 1.090 -0.839 -2.825", "H -1.988 -0.963 -0.464", "H -3.014 0.395 -0.466", "H -1.689 1.949 0.390", "H -2.708 1.831 1.546", "H 0.065 -3.293 -2.106", "H -0.236 -2.586 -0.743", "H -0.603 -0.815 3.039", "H -0.930 -0.952 1.520"], "intermediate 3": ["O -0.256 -1.200 0.103", "Si 0.294 0.073 -0.745", "O 1.848 0.251 0.117", "Si 2.479 -0.661 1.303", "O -0.224 1.611 -0.204", "Si 0.653 2.690 0.687", "C 1.127 0.044 -2.428", "O -1.454 0.013 -1.811", "N -2.457 -0.617 -1.080", "O -2.945 1.951 0.087", "O 0.451 -3.618 -0.575", "O -1.336 -0.685 2.444", "H -3.049 -1.199 -1.686", "H 2.700 -2.076 0.895", "H 1.667 -0.676 2.551", "H 3.811 -0.097 1.664", "H 1.879 3.148 -0.008", "H 0.998 2.198 2.043", "H -0.238 3.869 0.859", "H 1.609 -0.939 -2.563", "H 0.447 0.205 -3.276", "H 1.929 0.798 -2.466", "H -1.928 -1.202 -0.379", "H -3.038 0.087 -0.586", "H -1.967 1.882 -0.027", "H -3.081 1.976 1.045", "H 1.371 -3.708 -0.288", "H 0.198 -2.675 -0.312", "H -0.609 -0.566 3.071", "H -0.881 -0.876 1.564"], "saddle 6": ["O -0.373 -0.627 0.923", "Si 0.492 0.137 -0.187", "O 2.070 0.633 0.102", "Si 3.493 -0.109 -0.258", "O 1.008 -1.207 -1.166", "Si 0.550 -2.768 -1.085", "C 0.008 2.197 0.949", "O -0.293 0.754 -1.623", "N -1.020 1.937 -1.486", "O -3.670 0.944 -1.149", "O -2.868 -0.099 1.218", "O 0.975 -1.827 2.825", "H -2.037 1.716 -1.531", "H 4.562 0.710 0.372", "H 3.755 -0.157 -1.718", "H 3.580 -1.481 0.299", "H 1.215 -3.493 -2.202", "H -0.918 -2.950 -1.241", "H 0.965 -3.428 0.182", "H 0.576 3.127 0.756", "H -0.968 2.480 1.389", "H 0.546 1.661 1.743", "H -0.648 2.191 -0.396", "H -0.737 2.598 -2.217", "H -3.876 0.195 -1.729", "H -3.415 0.533 -0.278", "H -2.939 0.583 1.902", "H -1.864 -0.281 1.120", "H 1.370 -2.601 2.398", "H 0.462 -1.370 2.086"]}, "notes_on_the_results": {"doubts": ["The structures' own method gives a barrier 40 kJ/mol higher, so ωB97M-V's own saddle may lie elsewhere."]}, "run_times": ["search by a learned potential (OrbMol-v2) plus a model of solvation (30 atoms): 1,140 s on 32 vCPUs (Intel Xeon).", "convergence of saddles, with the descents to their ends, by B3LYP-D4 in C-PCM water, in PySCF, 6 runs (30 atoms): 676 to 1,129 s each on 16 vCPUs (AMD EPYC, Intel Xeon).", "relaxation of the lowest candidates by B3LYP-D4 in C-PCM water, in PySCF, 5 runs (30 atoms): 430 to 778 s each on 16 vCPUs (AMD EPYC, Intel Xeon).", "vibrations by B3LYP-D4 in C-PCM water, in PySCF, 11 runs (30 atoms): 591 to 1,080 s each on 32 vCPUs (AMD EPYC, Intel Xeon).", "def2-TZVPD single points in PySCF, in four functionals in SMD water, and in ωB97M-V also in C-PCM and a vacuum, 11 runs (30 atoms): 511 to 1,156 s each on 8 vCPUs (AMD EPYC, Intel Xeon).", "search by a learned potential (OrbMol-v2) plus a model of solvation, 3 runs (13 to 17 atoms): 217 to 248 s each on 16 vCPUs (AMD EPYC).", "relaxation of the lowest candidates by B3LYP-D4 in C-PCM water, in PySCF, 2 runs (17 atoms): 146 to 217 s each on 8 vCPUs (AMD EPYC).", "vibrations by B3LYP-D4 in C-PCM water, in PySCF, 2 runs (17 atoms): 178 to 208 s each on 16 vCPUs (AMD EPYC).", "relaxation of the lowest candidates by B3LYP-D4 in C-PCM water, in PySCF, 3 runs (5 to 13 atoms): 18 to 147 s each on 4 vCPUs (AMD EPYC).", "vibrations by B3LYP-D4 in C-PCM water, in PySCF, 3 runs (5 to 13 atoms): 10 to 181 s each on 4 vCPUs (AMD EPYC).", "search by a learned potential (OrbMol-v2) plus a model of solvation, 2 runs (5 atoms): 12 to 72 s each on 4 vCPUs (AMD EPYC).", "def2-TZVPD single points in PySCF, in four functionals in SMD water, and in ωB97M-V also in C-PCM and a vacuum, 5 runs (5 to 17 atoms): 22 to 346 s each on 4 vCPUs (AMD EPYC, Intel Xeon)."]}